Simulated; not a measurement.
{"material": "amorphous Be₀.₆Hf₀.₄O₁.₄ on GaN", "family": "amorphous insulators on GaN and silicon carbide", "design": {"channel": "GaN", "host": "Be", "guest": "Hf", "share": 0.4, "nitrogen": 0}, "what": "one cell of amorphous Be₀.₆Hf₀.₄O₁.₄", "formula": "Be30Hf20O70", "method": "Quenched from the melt with the learned potential PET-MAD, which also gave the vibrations, and relaxed with its cell in r²SCAN (our DFT code). The gap with vibrations is from one snapshot, so its difference from the gap at rest is noisy. A gap is at Γ. It passes over one filled level for every 20 anions, and up to as many empty ones that are spread over fewer than ten atoms. The optical permittivity is from r²SCAN in VASP.", "check_against_measurements": {"summary": "Barriers for holes were compared with 18 photoemission values from three groups, mostly of simple oxides on GaN. A change of insulator within one group's values was 0.63 eV off, against 1.03 eV for predicting no change, but among the metal oxides alone it was hardly better than predicting no change. Barriers for electrons failed the same check (1.6 eV off, no better than no change), and oxynitrides, the interface's own dipole and the other properties are unchecked.", "properties": {"barrier for holes": {"bar": "missed, with an error in a change of 0.63 eV, where 0.5 was allowed and predicting no change gives 1.03", "least_change_taken_as_resolved": "0.65 eV"}}, "failed": {"barrier for electrons": "an error in a change of 1.63 eV, against a bar of 0.50 and 1.60 for predicting no change"}}, "known_limit": "Against 12 measured cases on GaN and SiC, ten of this method's conduction edges were within about 0.8 eV, as often high as low. MgO's was about 3 eV too low, and that of an oxide of Al and Ti 1.5 eV too high. So a change in the barrier for electrons between insulators was no better than predicting none.", "caveats": ["By our own rule, a cell is partly crystallised if its cations' strongest Bragg peak is over half a perfect crystal's. Glassy ones have 0.15 to 0.4 of it, and some lie between.", "The hybrid's gaps of these glasses can miss those of real films by about 2 eV either way. Silica's is 9.9 eV against a measured 8.9 (Afanas'ev and Stesmans, 2000), and MgO's barriers on GaN are 2.3 eV for holes and 0.1 for electrons, against a measured 1.2 and 2.8 (Supardan and colleagues, 2019)."], "quench_ps": 14.7, "partly_crystallised": false, "density_g_cm3": 6.501, "optical_permittivity_zz": 3.538, "gap_ev": {"r2scan": 4.903, "hse06": 6.036, "dielectric_dependent_pbe0": 7.117, "dielectric_dependent_pbe0_with_vibrations": 6.928}, "cations": {"Be": {"anions_around": 3.667, "median_bond_angstrom": 1.605}, "Hf": {"anions_around": 6.55, "median_bond_angstrom": 2.11}}, "largest_force_left_ev_angstrom": 0.032, "structure_from_learned_potential": {"lattice_angstrom": [[10.818, 0.0, 0.0], [0.0, 10.818, 0.0], [0.0, 0.0, 10.818]], "sites_fractional": [["O", 0.5557, 0.6865, 0.3101], ["Be", 0.9239, 0.0165, 0.4928], ["O", 0.9243, 0.3241, 0.0278], ["O", 0.5692, 0.4029, 0.7316], ["Be", 0.4953, 0.5311, 0.7744], ["O", 0.9573, 0.5854, 0.9835], ["Be", 0.6378, 0.7331, 0.2046], ["Hf", 0.3046, 0.9335, 0.5022], ["O", 0.1373, 0.862, 0.5134], ["Be", 0.3821, 0.3766, 0.468], ["O", 0.2341, 0.1863, 0.369], ["O", 0.4566, 0.8334, 0.533], ["O", 0.4889, 0.1719, 0.7252], ["Hf", 0.7831, 0.2162, 0.9538], ["O", 0.2391, 0.4976, 0.1483], ["O", 0.8005, 0.0783, 0.2522], ["O", 0.1269, 0.1677, 0.0018], ["O", 0.4715, 0.1017, 0.062], ["Be", 0.4992, 0.2847, 0.8178], ["Be", 0.8007, 0.4417, 0.4484], ["O", 0.0768, 0.2687, 0.5161], ["O", 0.7042, 0.2649, 0.1267], ["O", 0.9934, 0.9584, 0.1796], ["O", 0.3779, 0.7718, 0.1548], ["O", 0.6172, 0.9373, 0.685], ["Be", 0.4197, 0.6934, 0.2646], ["Hf", 0.6678, 0.1779, 0.3532], ["Hf", 0.0712, 0.8781, 0.3326], ["Be", 0.5926, 0.5426, 0.076], ["Be", 0.34, 0.2418, 0.2876], ["O", 0.9084, 0.8767, 0.4341], ["Be", 0.2293, 0.5787, 0.4407], ["O", 0.8427, 0.8163, 0.9809], ["Be", 0.3355, 0.7423, 0.0206], ["Hf", 0.521, 0.6488, 0.5], ["O", 0.467, 0.4714, 0.5301], ["O", 0.1897, 0.7423, 0.0039], ["Be", 0.0105, 0.5487, 0.3286], ["O", 0.6694, 0.7737, 0.5056], ["Hf", 0.7642, 0.9259, 0.8292], ["O", 0.5051, 0.2116, 0.2753], ["O", 0.4165, 0.7265, 0.9078], ["O", 0.3521, 0.3796, 0.3348], ["Hf", 0.3077, 0.1098, 0.9689], ["O", 0.3526, 0.4836, 0.7677], ["Hf", 0.8388, 0.3965, 0.1893], ["O", 0.7931, 0.3724, 0.8415], ["Be", 0.9297, 0.7037, 0.6994], ["O", 0.0984, 0.47, 0.6963], ["Be", 0.3095, 0.8926, 0.1842], ["Be", 0.3428, 0.4851, 0.6229], ["O", 0.1036, 0.9554, 0.8869], ["O", 0.0788, 0.7086, 0.7203], ["O", 0.2609, 0.9114, 0.3171], ["O", 0.6035, 0.2847, 0.924], ["Be", 0.0374, 0.071, 0.9489], ["Be", 0.6532, 0.412, 0.8491], ["O", 0.2964, 0.3385, 0.5826], ["O", 0.8495, 0.5892, 0.7728], ["O", 0.2875, 0.8846, 0.6959], ["O", 0.0168, 0.4656, 0.1999], ["O", 0.2533, 0.1581, 0.7878], ["Be", 0.3579, 0.4832, 0.2367], ["Hf", 0.4592, 0.8311, 0.7541], ["O", 0.895, 0.4093, 0.5711], ["O", 0.487, 0.469, 0.1427], ["O", 0.0043, 0.0405, 0.6264], ["Hf", 0.5044, 0.2847, 0.0954], ["Hf", 0.9398, 0.2143, 0.6312], ["O", 0.5963, 0.5444, 0.9079], ["Be", 0.9514, 0.0971, 0.26], ["Be", 0.0905, 0.1936, 0.3709], ["Be", 0.049, 0.4254, 0.5435], ["O", 0.8983, 0.8468, 0.7342], ["O", 0.8131, 0.1224, 0.5176], ["O", 0.6135, 0.2726, 0.5204], ["O", 0.6484, 0.7767, 0.8548], ["Hf", 0.104, 0.6091, 0.1004], ["O", 0.8946, 0.6568, 0.5659], ["O", 0.4405, 0.9743, 0.8799], ["Be", 0.8226, 0.5415, 0.6216], ["Hf", 0.6398, 0.1234, 0.6277], ["O", 0.3043, 0.2466, 0.1388], ["Be", 0.1548, 0.6028, 0.6663], ["Hf", 0.0915, 0.8933, 0.7075], ["O", 0.6939, 0.5172, 0.5352], ["O", 0.0165, 0.2689, 0.7878], ["O", 0.608, 0.6943, 0.0719], ["Hf", 0.231, 0.3472, 0.798], ["O", 0.5068, 0.6544, 0.6888], ["O", 0.759, 0.8016, 0.2337], ["O", 0.5977, 0.0295, 0.4653], ["O", 0.2537, 0.9587, 0.073], ["O", 0.86, 0.5455, 0.3467], ["O", 0.7727, 0.3345, 0.3526], ["O", 0.0165, 0.2301, 0.2419], ["O", 0.3086, 0.1014, 0.5657], ["Be", 0.2317, 0.2231, 0.5116], ["Be", 0.5978, 0.8979, 0.5304], ["Be", 0.5373, 0.016, 0.9755], ["Hf", 0.1291, 0.3184, 0.1147], ["O", 0.0992, 0.515, 0.4362], ["O", 0.0518, 0.6984, 0.263], ["O", 0.137, 0.423, 0.9449], ["O", 0.8966, 0.0606, 0.9687], ["O", 0.2677, 0.6019, 0.5767], ["O", 0.0202, 0.0625, 0.3874], ["O", 0.6792, 0.009, 0.9907], ["Be", 0.1675, 0.8822, 0.9901], ["Be", 0.5942, 0.4065, 0.5829], ["O", 0.3403, 0.616, 0.351], ["O", 0.3811, 0.2935, 0.9187], ["Be", 0.5518, 0.6966, 0.9384], ["Hf", 0.7792, 0.6466, 0.9493], ["Be", 0.3557, 0.1357, 0.694], ["Hf", 0.815, 0.7226, 0.4151], ["Hf", 0.9666, 0.4423, 0.8505], ["Hf", 0.8175, 0.9419, 0.1211], ["O", 0.7417, 0.5184, 0.0934], ["O", 0.7701, 0.1224, 0.7683]]}, "structure_after_r2scan": {"lattice_angstrom": [[10.915, 0.188, 0.127], [0.188, 10.93, -0.032], [0.127, -0.032, 10.624]], "sites_fractional": [["O", 0.543, 0.683, 0.3134], ["Be", 0.9292, 0.0146, 0.494], ["O", 0.9292, 0.3271, 0.0318], ["O", 0.5675, 0.4037, 0.7355], ["Be", 0.4953, 0.5309, 0.7879], ["O", 0.9571, 0.5813, 0.9875], ["Be", 0.631, 0.7356, 0.2092], ["Hf", 0.3087, 0.9188, 0.506], ["O", 0.1402, 0.8557, 0.5149], ["Be", 0.3785, 0.3844, 0.4794], ["O", 0.2357, 0.1866, 0.3596], ["O", 0.4707, 0.8306, 0.5323], ["O", 0.4899, 0.1738, 0.7183], ["Hf", 0.7958, 0.2235, 0.9432], ["O", 0.2288, 0.4931, 0.1334], ["O", 0.8055, 0.0755, 0.2529], ["O", 0.1283, 0.1619, 0.0032], ["O", 0.474, 0.1085, 0.0606], ["Be", 0.5079, 0.281, 0.8148], ["Be", 0.8033, 0.4369, 0.4526], ["O", 0.0844, 0.2629, 0.5193], ["O", 0.7069, 0.266, 0.1285], ["O", 0.9986, 0.9502, 0.1743], ["O", 0.3866, 0.7821, 0.1555], ["O", 0.6208, 0.9323, 0.6793], ["Be", 0.4083, 0.6936, 0.2641], ["Hf", 0.668, 0.1828, 0.3466], ["Hf", 0.0794, 0.88, 0.332], ["Be", 0.585, 0.5462, 0.0832], ["Be", 0.3377, 0.2528, 0.2861], ["O", 0.9163, 0.881, 0.4364], ["Be", 0.2251, 0.5704, 0.4311], ["O", 0.838, 0.8062, 0.9779], ["Be", 0.3319, 0.7521, 0.0268], ["Hf", 0.5585, 0.6465, 0.5006], ["O", 0.4673, 0.4814, 0.5287], ["O", 0.1857, 0.7499, 0.0256], ["Be", 0.0049, 0.5335, 0.3343], ["O", 0.6881, 0.7738, 0.4947], ["Hf", 0.7551, 0.9166, 0.827], ["O", 0.504, 0.2227, 0.2762], ["O", 0.4131, 0.7346, 0.9102], ["O", 0.3399, 0.3887, 0.3433], ["Hf", 0.3125, 0.1172, 0.9633], ["O", 0.3539, 0.5037, 0.7711], ["Hf", 0.8365, 0.397, 0.1906], ["O", 0.785, 0.4072, 0.8709], ["Be", 0.9295, 0.7026, 0.6971], ["O", 0.0988, 0.4571, 0.6916], ["Be", 0.3177, 0.9032, 0.1827], ["Be", 0.374, 0.5604, 0.6371], ["O", 0.0984, 0.9509, 0.8903], ["O", 0.0754, 0.7003, 0.7215], ["O", 0.2641, 0.9144, 0.3179], ["O", 0.6111, 0.2802, 0.92], ["Be", 0.0365, 0.0698, 0.9545], ["Be", 0.6465, 0.4155, 0.858], ["O", 0.3133, 0.3077, 0.5884], ["O", 0.8546, 0.5923, 0.7698], ["O", 0.2868, 0.8745, 0.6999], ["O", 0.0144, 0.4637, 0.2021], ["O", 0.2574, 0.171, 0.7829], ["Be", 0.3414, 0.4884, 0.2348], ["Hf", 0.4597, 0.8361, 0.756], ["O", 0.8978, 0.4061, 0.5725], ["O", 0.4794, 0.4713, 0.1442], ["O", 0.0076, 0.036, 0.629], ["Hf", 0.5064, 0.2886, 0.0928], ["Hf", 0.941, 0.2082, 0.6258], ["O", 0.5833, 0.5459, 0.9131], ["Be", 0.953, 0.0952, 0.257], ["Be", 0.0943, 0.1892, 0.3649], ["Be", 0.0518, 0.4147, 0.5433], ["O", 0.8969, 0.8457, 0.7296], ["O", 0.8183, 0.1219, 0.5194], ["O", 0.6155, 0.2721, 0.522], ["O", 0.6437, 0.7672, 0.8485], ["Hf", 0.0953, 0.6128, 0.108], ["O", 0.8987, 0.6539, 0.561], ["O", 0.448, 0.9787, 0.8777], ["Be", 0.8306, 0.5422, 0.6226], ["Hf", 0.6419, 0.1178, 0.6249], ["O", 0.3051, 0.2544, 0.1336], ["Be", 0.1453, 0.5939, 0.657], ["Hf", 0.0884, 0.8841, 0.7098], ["O", 0.6973, 0.5145, 0.5444], ["O", 0.9548, 0.2556, 0.8025], ["O", 0.6051, 0.696, 0.0744], ["Hf", 0.2524, 0.3593, 0.7859], ["O", 0.491, 0.6495, 0.6844], ["O", 0.7518, 0.8006, 0.2352], ["O", 0.6079, 0.0289, 0.4581], ["O", 0.2624, 0.9634, 0.0665], ["O", 0.8567, 0.538, 0.3503], ["O", 0.7745, 0.3318, 0.3569], ["O", 0.0155, 0.2268, 0.2421], ["O", 0.3083, 0.0862, 0.5588], ["Be", 0.2361, 0.2111, 0.5045], ["Be", 0.606, 0.8967, 0.5229], ["Be", 0.5396, 0.0149, 0.9796], ["Hf", 0.1256, 0.3173, 0.1111], ["O", 0.0975, 0.505, 0.4371], ["O", 0.0292, 0.6994, 0.2757], ["O", 0.1347, 0.403, 0.9307], ["O", 0.8961, 0.0646, 0.98], ["O", 0.2589, 0.6045, 0.5685], ["O", 0.0257, 0.0605, 0.3853], ["O", 0.6767, 0.9896, 0.9976], ["Be", 0.1643, 0.8893, 0.0007], ["Be", 0.5902, 0.4041, 0.5851], ["O", 0.3084, 0.6178, 0.321], ["O", 0.3905, 0.3005, 0.9123], ["Be", 0.5472, 0.6999, 0.9422], ["Hf", 0.7751, 0.6381, 0.9504], ["Be", 0.3554, 0.1666, 0.6686], ["Hf", 0.8409, 0.7262, 0.4008], ["Hf", 0.967, 0.4392, 0.8512], ["Hf", 0.82, 0.9384, 0.1196], ["O", 0.733, 0.52, 0.1034], ["O", 0.7582, 0.1113, 0.7747]]}, "run_times": ["r²SCAN and HSE06 on the channel's crystal in our DFT code (4 atoms): 11 s on 16 vCPUs (Intel Xeon).", "melt, quench and vibrations of the glass with PET-MAD, 6 runs (120 atoms): 1,316 to 4,186 s each on 4 vCPUs (AMD EPYC, Intel Xeon).", "r²SCAN relaxation of the glass in our DFT code, 6 runs (120 atoms): 196 to 1,055 s each on 16 vCPUs (AMD EPYC, Intel Xeon).", "levels of the glass in our DFT code, once with HSE06 and twice with dielectric-dependent PBE0, 6 runs (120 atoms): 458 to 954 s each on 16 vCPUs (AMD EPYC, Intel Xeon).", "melt and quench of the insulator on the channel with PET-MAD, 10 runs (304 atoms): 1,325 to 2,072 s each on 16 vCPUs (AMD EPYC, Intel Xeon).", "r²SCAN relaxation of the stack in our DFT code, 10 runs (394 atoms): 424 to 914 s each on 16 vCPUs (AMD EPYC, Intel Xeon)."]}